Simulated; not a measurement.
{"material": "amorphous SiO₂/largely crystalline HfO₂ with an oxide layer of 75% Nb and 25% La", "family": "dipole layers between amorphous silica and largely crystalline hafnia", "design": {"dopant": "Nb", "codopant": "La", "share": 25}, "added_cations_1e14_per_cm2": {"La": 1.81, "Nb": 5.44}, "method": "Learned potentials made this structure. NEP89 quenched the two films, and PET-MAD relaxed them, and then, with every mass set to 25 u, melted the middle of the stack at 5000 K, held it at 3200 K for 4.5 ps, cooled it to 1400 K in 9 ps and then to 100 K, and relaxed it. r²SCAN at 500 eV (PAW, Γ point, dipole correction) then relaxed it for up to 12 steps, towards 0.12 eV/Å. Atoms tagged 0 stayed where the potentials put them, and those tagged 2 moved as one body. The undoped stacks' and crystalline oxides' values were calculated beforehand in the DFT code, with the same PAW files. A threshold shift is the vacuum step of a blank, which is the same stack with a layer of HfO₂, less this stack's.", "check_against_measurements": "This method missed its check: for six elements, differences between mean shifts were 0.32 V off, where 0.25 was allowed and predicting no change gives 0.44. That supports a large change's direction, and not its size. The other quantities are unchecked. No measured shift was compared for Nb.", "limits": "There is no silicon channel, gate metal or fixed charge, and the layer was put at the interface by hand. The potentials have no explicit long-range electrostatics. PET-MAD's energies favour large dipoles more than r²SCAN's do, so it probably exaggerates differences between layers. The slab's free faces can set its gap. The melt's height is fixed by an assumed volume for each oxide, which the added thickness mostly repeats.", "note": "This is one small glass. Its step scatters from glass to glass by 0.6 to 1.2 V, depending on the layer, so only the mean of many is a prediction. A state's shares are as the DFT code divides it among the atoms, and another division would give other shares.", "zero_of_the_shifts": "The blank only adds HfO₂ to HfO₂, which should shift nothing, yet its vacuum step lies 0.26 ± 0.05 V from that of the stack with no layer, for an unknown cause. So the zero of these shifts is unsure by about that much, and those from the blank were mostly more negative than the measured ones. This layer's mean shift is negative from the blank and positive from the stack with no layer, so the calculation doesn't show which way it moves a threshold.", "threshold_shift_of_all_cells_V": {"mean": -0.256, "standard_error": 0.071, "cells": 127, "mean_from_the_stack_with_no_layer": 0.009}, "r2SCAN": {"vacuum_step_hafnia_less_silica_eV": -1.033, "slab_gap_eV": 3.697, "highest_filled_state_shares": {"Si": 0.0, "O": 0.96, "Hf": 0.04, "La": 0.0, "Nb": 0.0}, "lowest_empty_state_shares": {"Si": 0.0, "O": 0.34, "Hf": 0.09, "La": 0.02, "Nb": 0.55}, "threshold_shift_V": -1.109, "largest_force_left_eV_per_angstrom": 0.397, "dopants": {"La": {"effective_coordination_number": 7.23, "oxygen_bond_angstrom": 2.518, "share_of_its_oxygens_on_Si": 0.31, "share_of_its_oxygens_on_Hf": 0.54}, "Nb": {"effective_coordination_number": 4.89, "oxygen_bond_angstrom": 1.934, "share_of_its_oxygens_on_Si": 0.31, "share_of_its_oxygens_on_Hf": 0.59}}, "Si_O_Si_bridges": 42, "oxygens_on_one_Si": 12, "O_O_bonds": 0}, "structure_from_the_learned_potentials": {"cell_angstrom": [10.5, 10.5, 30.0], "elements": "Si Si O O O Si O Si Si O O Si O O Si O O O O O O Si O O Si Si Si Si O O O Si O O O O Si O Si O O O O O Si O O O Si O O Si O Si O O Si O O O Si O Si O O O O O Si O Si O Hf O Hf O O O O O O O O O Hf Hf Hf Hf O O O O O O O Hf Hf Hf O O O O O Hf Hf O O O O Hf O Hf O O O Hf O Hf Hf O Hf O O Hf O O O O Hf Hf Hf O Hf O O O O O Hf O Hf O O O O O O O O La O O O O O O O Nb O Nb La O Nb Nb Nb O O Nb O O", "tags": "11010011101110000100101101000010011000100000001101111100010111110011101111111111112121212122211211222122222122221212212212121221212111212111122211111111111111111111111111", "positions_angstrom": [[6.691, 5.449, 13.203], [5.843, 7.621, 9.776], [6.332, 1.3, 5.43], [2.693, 6.635, 13.064], [5.314, 8.679, 8.637], [4.929, 1.329, 6.283], [7.444, 6.792, 13.653], [7.127, 3.934, 10.542], [2.889, 0.09, 11.248], [9.841, 3.925, 7.157], [5.511, 3.718, 10.329], [7.224, 1.465, 12.21], [1.043, 2.777, 11.764], [1.359, 10.039, 5.676], [8.41, 9.022, 7.624], [3.289, 8.158, 5.856], [5.456, 6.79, 6.653], [7.207, 5.107, 11.669], [3.045, 9.826, 7.869], [9.927, 9.384, 7.195], [4.484, 7.076, 10.402], [8.284, 3.799, 7.618], [3.009, 5.109, 10.532], [8.155, 1.555, 13.558], [10.483, 0.13, 6.321], [10.024, 9.4, 12.959], [7.74, 1.018, 6.204], [6.879, 6.454, 7.347], [4.402, 2.863, 6.363], [0.426, 1.409, 7.191], [1.576, 0.598, 10.407], [3.821, 6.833, 6.636], [3.861, 0.31, 5.593], [3.168, 5.793, 18.057], [6.936, 4.164, 14.242], [8.003, 7.577, 7.019], [0.567, 2.962, 7.583], [3.082, 6.84, 8.114], [1.492, 2.247, 10.323], [7.867, 2.301, 7.19], [8.279, 9.181, 9.216], [9.19, 0.723, 5.45], [6.716, 6.516, 8.966], [3.444, 5.372, 6.009], [4.472, 10.071, 8.642], [1.948, 3.514, 7.008], [5.838, 1.734, 13.025], [4.135, 10.423, 10.203], [2.856, 9.693, 6.239], [0.54, 8.117, 12.887], [7.712, 2.609, 11.228], [3.068, 6.58, 9.772], [6.75, 8.185, 10.98], [2.467, 5.349, 16.641], [8.104, 3.951, 9.21], [0.556, 2.949, 9.201], [3.469, 4.04, 6.959], [2.818, 9.173, 12.101], [7.447, 10.14, 6.986], [5.627, 8.511, 14.602], [3.543, 5.467, 13.805], [3.086, 2.575, 10.046], [1.955, 7.765, 12.175], [8.815, 9.436, 14.104], [3.98, 4.497, 8.464], [5.157, 0.792, 7.817], [1.872, 7.354, 10.58], [7.166, 0.148, 11.304], [3.958, 3.92, 9.951], [7.414, 4.981, 6.922], [7.897, 9.314, 10.77], [9.288, 9.226, 11.534], [1.405, 1.644, 17.041], [8.042, 4.761, 19.773], [7.937, 1.133, 20.437], [0.372, 10.241, 16.096], [9.439, 7.444, 20.94], [5.045, 5.527, 13.215], [6.132, 0.496, 19.426], [2.926, 0.053, 20.447], [5.655, 5.746, 19.4], [9.564, 0.032, 20.305], [2.498, 9.471, 24.562], [5.988, 7.714, 21.026], [2.496, 2.787, 23.036], [2.371, 4.076, 19.3], [5.995, 8.036, 23.042], [7.581, 6.628, 20.42], [4.246, 6.633, 22.556], [6.145, 2.608, 20.892], [9.498, 9.468, 24.567], [7.746, 9.155, 22.749], [2.495, 1.411, 24.509], [2.648, 5.461, 20.664], [0.904, 2.543, 18.938], [4.248, 0.122, 24.134], [5.967, 0.716, 17.342], [9.564, 3.576, 18.801], [2.496, 6.662, 24.512], [0.746, 9.155, 22.746], [0.749, 6.634, 22.555], [9.557, 7.818, 15.934], [0.746, 3.905, 22.744], [5.996, 2.788, 23.036], [7.747, 0.121, 24.135], [2.494, 4.22, 24.563], [7.745, 6.635, 22.556], [4.29, 3.424, 19.4], [4.245, 1.384, 22.552], [7.747, 5.371, 24.135], [0.749, 1.383, 22.551], [9.497, 2.787, 23.036], [1.365, 0.185, 18.512], [5.998, 4.216, 24.566], [4.325, 8.356, 19.156], [4.246, 5.371, 24.137], [7.748, 1.383, 22.552], [4.166, 6.809, 20.451], [0.747, 5.371, 24.134], [9.497, 6.658, 24.509], [0.788, 1.062, 20.399], [4.247, 3.905, 22.748], [2.37, 7.916, 20.869], [9.497, 8.037, 23.04], [3.838, 1.15, 18.312], [4.25, 9.158, 22.745], [9.496, 1.407, 24.505], [9.162, 4.932, 17.353], [2.498, 8.038, 23.039], [4.305, 1.621, 20.355], [0.747, 0.122, 24.132], [1.252, 6.305, 16.183], [6.279, 3.762, 19.079], [9.593, 2.528, 20.847], [5.996, 9.465, 24.57], [7.729, 1.44, 15.968], [9.497, 4.218, 24.564], [2.459, 2.57, 20.894], [9.604, 1.01, 15.053], [2.206, 8.464, 17.627], [0.76, 6.762, 20.369], [5.998, 1.405, 24.504], [7.747, 3.905, 22.746], [5.994, 6.656, 24.511], [2.788, 4.017, 13.642], [0.426, 4.922, 19.611], [10.472, 7.325, 18.483], [3.059, 1.1, 12.528], [6.006, 2.893, 17.326], [3.911, 10.182, 14.409], [0.248, 0.293, 13.338], [5.153, 1.401, 15.474], [0.127, 2.675, 14.337], [7.037, 9.526, 16.514], [2.102, 3.788, 17.052], [7.971, 2.321, 18.842], [7.728, 7.493, 18.642], [6.607, 2.356, 14.778], [4.439, 9.742, 16.984], [1.031, 8.327, 16.198], [5.154, 7.436, 17.172], [10.077, 2.15, 16.803], [7.411, 8.273, 15.035], [3.168, 9.817, 18.639], [9.013, 6.776, 17.442], [2.346, 1.464, 15.172], [3.635, 5.636, 15.462], [1.736, 2.415, 13.534], [7.199, 6.809, 16.258], [2.279, 8.628, 14.947]]}, "structure_after_r2SCAN": {"cell_angstrom": [10.5, 10.5, 30.0], "elements": "Si Si O O O Si O Si Si O O Si O O Si O O O O O O Si O O Si Si Si Si O O O Si O O O O Si O Si O O O O O Si O O O Si O O Si O Si O O Si O O O Si O Si O O O O O Si O Si O Hf O Hf O O O O O O O O O Hf Hf Hf Hf O O O O O O O Hf Hf Hf O O O O O Hf Hf O O O O Hf O Hf O O O Hf O Hf Hf O Hf O O Hf O O O O Hf Hf Hf O Hf O O O O O Hf O Hf O O O O O O O O La O O O O O O O Nb O Nb La O Nb Nb Nb O O Nb O O", "tags": "11010011101110000100101101000010011000100000001101111100010111110011101111111111112121212122211211222122222122221212212212121221212111212111122211111111111111111111111111", "positions_angstrom": [[6.923, 5.366, 13.031], [5.852, 7.628, 9.774], [6.332, 1.3, 5.43], [2.871, 6.593, 12.951], [5.314, 8.679, 8.637], [4.929, 1.329, 6.283], [7.833, 6.649, 13.421], [7.13, 3.84, 10.51], [2.938, 0.067, 11.195], [9.841, 3.925, 7.157], [5.503, 3.716, 10.339], [7.404, 1.451, 12.422], [1.202, 2.766, 11.804], [1.359, 10.039, 5.676], [8.41, 9.022, 7.624], [3.289, 8.158, 5.856], [5.456, 6.79, 6.653], [7.382, 5.075, 11.5], [3.045, 9.826, 7.869], [9.927, 9.384, 7.195], [4.497, 7.059, 10.389], [8.284, 3.799, 7.618], [3.017, 5.091, 10.528], [8.462, 1.792, 13.63], [10.483, 0.13, 6.321], [10.176, 9.333, 12.835], [7.74, 1.018, 6.204], [6.879, 6.454, 7.347], [4.402, 2.863, 6.363], [0.426, 1.409, 7.191], [1.611, 0.593, 10.392], [3.821, 6.833, 6.636], [3.861, 0.31, 5.593], [3.503, 5.686, 17.792], [7.074, 4.096, 14.02], [8.003, 7.577, 7.019], [0.567, 2.962, 7.583], [3.082, 6.84, 8.114], [1.518, 2.244, 10.315], [7.867, 2.301, 7.19], [8.279, 9.181, 9.216], [9.19, 0.723, 5.45], [6.716, 6.516, 8.966], [3.444, 5.372, 6.009], [4.472, 10.071, 8.642], [1.948, 3.514, 7.008], [6.06, 1.508, 13.33], [4.201, 10.452, 10.182], [2.856, 9.693, 6.239], [0.718, 8.069, 12.972], [7.583, 2.489, 11.225], [3.081, 6.561, 9.761], [6.745, 8.232, 10.973], [2.764, 5.293, 16.385], [8.104, 3.951, 9.21], [0.556, 2.949, 9.201], [3.469, 4.04, 6.959], [2.908, 9.154, 12.004], [7.447, 10.14, 6.986], [6.038, 8.283, 14.534], [3.834, 5.478, 13.608], [3.097, 2.559, 9.974], [2.085, 7.746, 12.145], [9.008, 9.435, 14.021], [3.98, 4.497, 8.464], [5.157, 0.792, 7.817], [1.886, 7.333, 10.564], [7.524, 0.048, 11.616], [3.962, 3.907, 9.941], [7.414, 4.981, 6.922], [8.014, 9.241, 10.812], [9.444, 8.922, 11.454], [1.674, 1.617, 16.691], [8.498, 4.665, 19.586], [8.474, 1.016, 20.192], [0.748, 10.223, 15.84], [9.992, 7.317, 20.707], [5.308, 5.666, 13.008], [6.853, 0.177, 19.285], [3.338, -0.086, 20.204], [6.093, 5.649, 19.096], [10.13, -0.052, 19.976], [3.046, 9.315, 24.317], [6.527, 7.578, 20.776], [3.044, 2.631, 22.791], [2.892, 3.954, 19.014], [6.543, 7.88, 22.797], [8.148, 6.542, 20.18], [4.794, 6.477, 22.311], [6.604, 2.489, 20.637], [10.045, 9.311, 24.322], [8.293, 8.999, 22.504], [3.043, 1.255, 24.264], [3.231, 5.297, 20.399], [1.449, 2.439, 18.664], [4.796, -0.034, 23.888], [6.513, 0.139, 17.246], [10.046, 3.413, 18.584], [3.044, 6.505, 24.266], [1.294, 8.998, 22.501], [1.297, 6.478, 22.31], [9.966, 7.768, 15.699], [1.294, 3.748, 22.498], [6.544, 2.632, 22.791], [8.295, -0.036, 23.89], [3.042, 4.064, 24.318], [8.292, 6.479, 22.31], [4.812, 3.184, 18.936], [4.793, 1.228, 22.307], [8.294, 5.215, 23.89], [1.296, 1.227, 22.306], [10.044, 2.631, 22.791], [1.939, 0.173, 18.155], [6.545, 4.06, 24.32], [4.79, 8.186, 18.878], [4.794, 5.215, 23.892], [8.295, 1.227, 22.307], [4.701, 6.695, 20.231], [1.295, 5.214, 23.889], [10.044, 6.502, 24.264], [1.347, 0.938, 20.112], [4.794, 3.749, 22.503], [2.902, 7.762, 20.618], [10.044, 7.881, 22.795], [4.637, 0.778, 18.224], [4.797, 9.001, 22.5], [10.044, 1.251, 24.26], [9.729, 4.783, 17.145], [3.045, 7.881, 22.794], [4.823, 1.481, 20.131], [1.295, -0.034, 23.887], [1.577, 6.265, 15.893], [6.784, 3.737, 18.795], [10.117, 2.417, 20.578], [6.544, 9.309, 24.325], [8.006, 1.146, 16.022], [10.045, 4.061, 24.318], [3.039, 2.454, 20.63], [9.801, 0.899, 14.926], [2.562, 8.366, 17.354], [1.298, 6.585, 20.131], [6.545, 1.249, 24.258], [8.295, 3.749, 22.501], [6.541, 6.5, 24.266], [3.17, 3.985, 13.448], [0.953, 4.756, 19.411], [11.002, 7.132, 18.284], [3.265, 1.086, 12.42], [6.763, 3.542, 16.741], [4.527, 10.238, 14.276], [0.344, 0.262, 13.109], [5.512, 1.384, 15.808], [0.643, 2.457, 14.536], [7.436, 9.069, 16.526], [2.425, 3.722, 16.731], [8.319, 2.291, 18.621], [8.319, 7.329, 18.398], [6.891, 2.479, 15.157], [4.827, 9.462, 16.693], [1.468, 8.317, 15.867], [5.576, 7.136, 16.885], [10.292, 2.02, 16.808], [7.834, 7.977, 14.836], [3.619, 9.636, 18.38], [9.58, 6.627, 17.194], [2.907, 1.388, 14.989], [3.971, 5.608, 15.258], [2.138, 2.38, 13.462], [7.703, 6.509, 16.038], [2.755, 8.674, 14.703]]}, "run_times": ["melt and quench of 2 cells with the learned potential PET-MAD, 64 runs (170 atoms): 2,543 to 5,488 s each on 4 vCPUs (AMD EPYC, Intel Xeon).", "r²SCAN relaxation, 128 runs (170 atoms): 110 to 845 s each on 16 vCPUs (AMD EPYC, Intel Xeon).", "HSE06 single point, 4 runs (170 atoms): 463 to 545 s each on 16 vCPUs (AMD EPYC)."]}